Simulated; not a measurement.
{"formula": "Y2AgAu3Ga4", "space_group": "P-4m2", "property": "optical response and colour of a metal", "method": {"name": "r²SCAN", "program": "dft", "known_error": "In our tests on 21 metals, its reflectance near 633 nm missed the measured one by 4 percentage points in the median, but by 19 to 28 in copper, TiN and AuAl₂, and in an earlier test by 38 in VN."}, "notes": ["The spectrum is that of independent particles, without local fields or spin–orbit coupling. The free electrons' damping isn't calculated, but taken as 0.1 eV. The transitions between bands are smeared by 0.1 eV, and their lifetimes, which would smooth peaks and dips, are left out.", "A reflectance is a flat surface's at normal incidence, and the colour is that of its mirror reflection in daylight. They and ε are means over polarisations. The film is free-standing and has that mean ε, and the sunlight is AM1.5G. The sphere is far smaller than the wavelength, and a value for a range is a mean over photon energy.", "r²SCAN puts the filled d bands of Au too high, so any transitions from them begin too low, in a true metal by some tenths of an eV.", "The lowest plasmon is taken as the first energy at which ε₁ rises through zero with an ε₂ under 2, or under 5 if that zero is sharp. The strongest peak of energy loss can lie far higher. Over 8 eV ε₁ often grazes zero, so the plasmon can be many eV wide, and another zero could have counted. Its energy hasn't been tested against measurement."], "structure": {"cell": {"a": 4.252, "c": 10.808}, "sites": [["Y", "2g", 0, 0.5, 0.2488], ["Ag", "1a", 0, 0, 0], ["Au", "1b", 0.5, 0.5, 0], ["Au", "2g", 0, 0.5, 0.6351], ["Ga", "1c", 0.5, 0.5, 0.5], ["Ga", "1d", 0, 0, 0.5], ["Ga", "2g", 0, 0.5, 0.8632]], "relaxed_in": "r²SCAN", "starting_structure": "a calculated one from the Alexandria database"}, "values": {"unscreened_plasma_energy_of_free_electrons_eV": 5.58, "least_unscreened_plasma_energy_over_polarisations_eV": 5.21, "polarisation_of_plasmon_and_onset": "none, as they are those of the mean ε", "lowest_plasmon_eV": 11.99, "interband_onset_eV": null, "reflectance_percent": {"450 nm": 46, "550 nm": 55, "633 nm": 58, "650 nm": 60}, "permittivity_at_633_nm": {"ε1": -5.1, "ε2": 14}, "interband_ε2": {"0.5 eV": 51, "0.75 eV": 37, "1 eV": 21, "1.25 eV": 16, "1.5 eV": 18, "2 eV": 13, "3 eV": 11, "5 eV": 6.8}, "plasmonic_quality_−ε1/ε2_at_633_nm": 0.37, "colour_CIELAB": {"L*": 78, "a*": -1, "b*": 8, "C*": 8}, "sunlight_absorbed_by_an_opaque_piece_percent": 37, "daylight_through_a_10_nm_film_percent": 31, "width_of_hyperbolic_range_eV": 0.0, "absorption_of_a_small_sphere_in_water_um2_per_um3": {"400 to 700 nm": 21, "700 to 1350 nm": 5.9}, "mean_interband_ε2_from_800_to_2500_nm": 27}, "ground_state": {"method": "r²SCAN", "program": "dft", "energy_above_hull_meV_per_atom": 19, "magnetic_order": "none"}, "notes_on_the_results": {"notes": ["The free electrons' plasma energy is 5.58 eV (5.8 across c and 5.2 along c). With the transitions between bands, the lowest plasmon lies at 11.99 eV, where the mean ε₁ rises through zero and ε₂, with the free electrons' part, is 1.4.", "The mean ε₂ of the transitions between bands is already over 1 at 0.3 eV, the lowest energy that is looked at, so no onset is given. A clear window, in which it stays under 1 just above the plasmon, is looked for only where the plasmon lies under 5 eV.", "At 633 nm, depending on the polarisation, it reflects 56% across c and 62% along c, a contrast of 6 points.", "The absorption of a small sphere of it in water has no strong, clear peak between 0.5 and 5 eV, but rises to 75 μm² per μm³ by 5 eV. The sphere's plasmon needs ε₁ near −3.5 and a small ε₂.", "From 2.44 eV to 2.97 eV, ε₁ is negative for one polarisation and positive for another. But to count as hyperbolic it has to be larger in size than ε₂ in both, and no such range is 0.05 eV wide. Within that stretch it comes nearest at 2.76 eV, where ε is −1.7 + 10i across c and 0.87 + 12i along c."]}, "run_times": {"this_property": ["r²SCAN single point with independent-particle optics (10 atoms, 294 k-points, 147-point k-mesh for the optics, 145 bands, k·p interpolation between the k-points): 79 s on 4 vCPUs (AMD EPYC)."]}}